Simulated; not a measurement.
{"material": "amorphous Be₀.₅Hf₀.₅O₀.₉₁N₀.₃₉ on monolayer MoS₂", "family": "amorphous insulators on monolayer channels", "design": {"channel": "MoS2", "host": "Hf", "guest": "Be", "share": 0.5, "nitrogen": 0.3}, "what": "one periodic stack of amorphous Be₀.₅Hf₀.₅O₀.₉₁N₀.₃₉ and monolayer MoS₂, with two interfaces", "formula": "Be29Hf29Mo12H8N24O55S24", "method": "A stack is periodic, with one perfect trigonal prismatic sheet of 12 formula units between the two faces of a film of the insulator. The film was melted and quenched alone by the learned potential PET-MAD, with every mass set to 25 u, and four hydrogens on each face, which extra anions balance (two H₂O in an oxide). Restraints kept it within 21 Å, the anions apart, and each hydrogen on an anion near its face. That potential, with D3's dispersion, laid the sheet on the film and set the stack's height. Then r²SCAN+rVV10 relaxed its atoms for up to about eight steps at Γ, and r²SCAN at one other k-point lined up the sheet and the film's middle by the potentials at their atoms. The insulator's edges are medians over 6 cells of the glass alone, which PET-MAD quenched and r²SCAN relaxed. They are from PBE0 with 1/ε∞ of exact exchange, in one snapshot of PET-MAD's zero-point and 300 K vibrations. The sheet is cut from the 2H crystal, as r²SCAN+rVV10 relaxes that. Its edges are the free sheet's in HSE06, each moved as spin–orbit coupling moves r²SCAN's. The code is our DFT code, but for the crystal, the spin–orbit shifts and the glass's ε∞, which are VASP's.", "check_against_measurements": {"summary": "This method failed its check, against 20 barriers for holes by photoemission on MoS₂ and WS₂ of one or more layers. A change of insulator was 1.31 eV off (root mean square), where 0.5 was allowed and predicting no change gives 1.28. The values were 1.0 eV off, and the worst, one each of TiO₂ and ZnO, 2.5 eV. Three changes of channel on silica were 0.95 eV off, against 0.57. Six conduction edges by internal photoemission were from 0.4 eV too low to 1.4 eV too high. These figures are from before hydrogen was tethered to the anions in the melt. The channel's gap, which the barrier for electrons subtracts, is unchecked, as are the density, the permittivity and the bonds.", "properties": {}}, "caveats": ["The barriers rest on the dipoles of the film's faces, which the potential and the assumed amount of hydrogen set, and the standard errors leave that out. The potential feels no long-range field, and nothing keeps a film unpolarised. So a stack's barriers are for the film's middle, between faces whose own can differ by 2 eV. An insulator that is grown on a sheet may meet it quite differently, and its screening of the sheet's gap isn't included.", "A stack has a gap if r²SCAN gives it over 0.3 eV at its one k-point. The others are averaged in, and the mean is unsound if they are the majority.", "By our own rule, a cell is partly crystallised if its cations' strongest Bragg peak is over half a perfect crystal's. Glassy ones have 0.15 to 0.4 of it, and some lie between.", "The hybrid's gaps of these glasses can miss those of real films by about 2 eV either way. Silica's is 9.9 eV against a measured 8.9 (Afanas'ev and Stesmans, 2000).", "The quick quench leaves defects in some films, such as molecules of water, or silicon with under four anions."], "against_photoemission": "This very pair wasn't compared. In the check's Hf₀.₆₄Al₀.₃₆O₁.₈₂ on multilayer MoS₂, the barrier for holes is 0.34 eV below one group's measured value. In the check's HfO₂ on multilayer MoS₂, the barrier for holes is 0.19 eV above the median of 2 series of measurements (whose values span 0.2 eV). Nitrogen moves the valence edge, and this design may miss by another amount.", "this_stack": {"electron_barrier_ev": 2.624, "hole_barrier_ev": 0.077, "r2scan_gap_at_one_k_point_ev": 1.29}, "mean_of_all_stacks": {"electron_barrier_ev": 2.311, "hole_barrier_ev": 0.383, "percent_with_a_gap": 100.0}, "partly_crystallised": false, "strongest_bragg_peak_of_the_cations": 0.138, "closest_pair_across_without_hydrogen": {"atoms": "S–O", "angstrom": 2.67}, "hydrogens_on_no_anion": 0, "oxygens_with_two_or_more_hydrogens": 0, "quench_ps": 13.8, "structure_from_learned_potential": {"lattice_angstrom": [[11.0, 0.0, 0.0], [-5.5, 9.526, 0.0], [0.0, 0.0, 22.924]], "sites_fractional": [["Mo", 0.166, 0.6979, 0.0717], ["S", 0.8342, 0.3657, 0.0016], ["S", 0.8319, 0.3654, 0.1351], ["Mo", 0.333, 0.0285, 0.0697], ["S", 0.0017, 0.6986, 0.0025], ["S", 0.998, 0.6975, 0.1398], ["Mo", 0.1679, 0.196, 0.07], ["S", 0.8317, 0.86, 0.0023], ["S", 0.8298, 0.8631, 0.1374], ["Mo", 0.3321, 0.5288, 0.0704], ["S", 0.0027, 0.1975, 0.0023], ["S", 0.9978, 0.1953, 0.1367], ["Mo", 0.4976, 0.861, 0.0682], ["S", 0.1666, 0.5339, 0.0036], ["S", 0.1654, 0.5292, 0.1388], ["Mo", 0.5007, 0.3618, 0.069], ["S", 0.1665, 0.0287, 0.0026], ["S", 0.1677, 0.0313, 0.1382], ["Mo", 0.6647, 0.6948, 0.0695], ["S", 0.3343, 0.3627, 0.0024], ["S", 0.3344, 0.362, 0.1377], ["Mo", 0.8313, 0.0274, 0.0681], ["S", 0.4964, 0.6926, 0.0021], ["S", 0.4993, 0.6972, 0.1372], ["Mo", 0.6652, 0.1948, 0.0678], ["S", 0.3299, 0.8611, 0.0018], ["S", 0.3353, 0.8643, 0.1379], ["Mo", 0.8336, 0.5327, 0.0694], ["S", 0.498, 0.1942, 0.0004], ["S", 0.5005, 0.195, 0.1361], ["Mo", 0.9991, 0.8627, 0.071], ["S", 0.6665, 0.5295, 0.0013], ["S", 0.6658, 0.5293, 0.1368], ["Mo", 0.0004, 0.365, 0.0696], ["S", 0.6654, 0.0274, 0.9995], ["S", 0.6641, 0.0264, 0.1344], ["Hf", 0.254, 0.0911, 0.4515], ["O", 0.3782, 0.6416, 0.6683], ["N", 0.3433, 0.0445, 0.2736], ["O", 0.1235, 0.7675, 0.2879], ["Hf", 0.9458, 0.954, 0.4275], ["Hf", 0.0666, 0.2156, 0.8668], ["Be", 0.7291, 0.5404, 0.5626], ["O", 0.9181, 0.8519, 0.6004], ["O", 0.5965, 0.714, 0.2733], ["O", 0.1039, 0.1606, 0.4249], ["O", 0.8891, 0.1838, 0.6708], ["O", 0.1275, 0.0214, 0.6996], ["O", 0.4375, 0.1404, 0.391], ["N", 0.5042, 0.5017, 0.857], ["O", 0.5661, 0.5664, 0.3633], ["Be", 0.2839, 0.8802, 0.288], ["Be", 0.5263, 0.7754, 0.6915], ["Hf", 0.4856, 0.553, 0.6271], ["O", 0.558, 0.2149, 0.687], ["O", 0.3251, 0.9922, 0.743], ["O", 0.8857, 0.4989, 0.8349], ["O", 0.3032, 0.4271, 0.5902], ["N", 0.5987, 0.3344, 0.2668], ["O", 0.3486, 0.987, 0.4811], ["Hf", 0.9658, 0.613, 0.7607], ["N", 0.619, 0.8122, 0.7599], ["N", 0.7826, 0.679, 0.8561], ["Be", 0.2426, 0.9844, 0.6902], ["Be", 0.5048, 0.1038, 0.4518], ["Be", 0.3448, 0.5792, 0.4131], ["O", 0.2596, 0.2684, 0.8387], ["Be", 0.6538, 0.2173, 0.265], ["Be", 0.4204, 0.215, 0.2664], ["O", 0.8284, 0.2726, 0.4085], ["Hf", 0.5135, 0.1373, 0.7787], ["Hf", 0.713, 0.0711, 0.3875], ["O", 0.8009, 0.331, 0.632], ["Be", 0.4084, 0.8808, 0.471], ["O", 0.6312, 0.1452, 0.3271], ["N", 0.5196, 0.9152, 0.6755], ["Hf", 0.0099, 0.726, 0.3685], ["N", 0.9933, 0.5905, 0.4297], ["O", 0.9108, 0.2681, 0.8843], ["N", 0.8195, 0.9722, 0.3592], ["N", 0.6287, 0.7962, 0.8832], ["Be", 0.7614, 0.4714, 0.3004], ["O", 0.5338, 0.0706, 0.5823], ["O", 0.358, 0.0454, 0.8538], ["O", 0.4709, 0.9159, 0.8005], ["Hf", 0.1773, 0.0548, 0.3046], ["N", 0.8409, 0.7484, 0.3906], ["O", 0.6667, 0.7701, 0.6564], ["O", 0.0579, 0.8194, 0.7979], ["N", 0.3246, 0.2632, 0.3064], ["N", 0.9721, 0.0081, 0.8825], ["Be", 0.2081, 0.2755, 0.5629], ["Hf", 0.4742, 0.7404, 0.8262], ["O", 0.9643, 0.746, 0.6972], ["O", 0.5188, 0.4828, 0.7022], ["N", 0.6981, 0.5291, 0.4918], ["Be", 0.9144, 0.7231, 0.6345], ["N", 0.5795, 0.0047, 0.4517], ["Be", 0.7721, 0.316, 0.3531], ["Hf", 0.8014, 0.4261, 0.4586], ["Be", 0.2298, 0.5469, 0.8548], ["O", 0.9818, 0.898, 0.2652], ["Be", 0.7389, 0.8283, 0.7165], ["O", 0.1931, 0.4513, 0.4246], ["O", 0.2682, 0.7042, 0.8626], ["O", 0.298, 0.7339, 0.4361], ["O", 0.9303, 0.4202, 0.5256], ["Be", 0.4477, 0.0526, 0.3359], ["O", 0.4974, 0.3099, 0.7827], ["O", 0.1842, 0.6986, 0.7451], ["N", 0.1223, 0.9443, 0.3832], ["O", 0.3982, 0.3275, 0.441], ["Hf", 0.1264, 0.0119, 0.5823], ["Hf", 0.039, 0.1444, 0.7036], ["O", 0.8528, 0.6395, 0.2885], ["O", 0.7503, 0.51, 0.7459], ["N", 0.7595, 0.0555, 0.5676], ["O", 0.8893, 0.9215, 0.7423], ["O", 0.2642, 0.6219, 0.5459], ["Be", 0.4931, 0.628, 0.3247], ["N", 0.8496, 0.5714, 0.608], ["O", 0.7767, 0.853, 0.4848], ["Be", 0.0116, 0.8784, 0.7362], ["Hf", 0.6705, 0.1206, 0.6576], ["N", 0.0676, 0.4473, 0.6274], ["O", 0.3786, 0.644, 0.3506], ["Be", 0.3421, 0.4078, 0.8804], ["N", 0.574, 0.4384, 0.5942], ["Hf", 0.6578, 0.6599, 0.4465], ["Hf", 0.3796, 0.4027, 0.7719], ["O", 0.8695, 0.4108, 0.3022], ["O", 0.2117, 0.4287, 0.8967], ["N", 0.9737, 0.4295, 0.7384], ["N", 0.3088, 0.5453, 0.7918], ["Hf", 0.4865, 0.3484, 0.3624], ["Hf", 0.4933, 0.3306, 0.5195], ["O", 0.5668, 0.6866, 0.5569], ["Be", 0.2109, 0.501, 0.5914], ["Hf", 0.9516, 0.2402, 0.5788], ["Hf", 0.6724, 0.4559, 0.8292], ["Hf", 0.3934, 0.8841, 0.6075], ["Be", 0.9224, 0.4736, 0.5958], ["Be", 0.1391, 0.3017, 0.4508], ["Hf", 0.1282, 0.5514, 0.4762], ["O", 0.0672, 0.9529, 0.4988], ["N", 0.2882, 0.1852, 0.5391], ["Be", 0.6267, 0.6478, 0.8837], ["Be", 0.9379, 0.3576, 0.6746], ["O", 0.7089, 0.4133, 0.3725], ["Hf", 0.8029, 0.8705, 0.833], ["N", 0.6921, 0.1256, 0.7524], ["O", 0.3892, 0.8881, 0.3353], ["Be", 0.6087, 0.0145, 0.5289], ["O", 0.1025, 0.3077, 0.5159], ["Be", 0.5905, 0.9509, 0.7508], ["Hf", 0.2533, 0.8514, 0.8121], ["Hf", 0.7517, 0.8669, 0.574], ["O", 0.7573, 0.1989, 0.2288], ["O", 0.6611, 0.2653, 0.8425], ["N", 0.0732, 0.1572, 0.6093], ["Hf", 0.6714, 0.4201, 0.6672], ["Hf", 0.1915, 0.528, 0.7174], ["Be", 0.3552, 0.7626, 0.3717], ["Be", 0.992, 0.7554, 0.2559], ["O", 0.9767, 0.1916, 0.79], ["Be", 0.4388, 0.6886, 0.5207], ["O", 0.2074, 0.3317, 0.716], ["O", 0.4714, 0.8462, 0.5328], ["Hf", 0.797, 0.8052, 0.3111], ["Hf", 0.8451, 0.2881, 0.8023], ["O", 0.2417, 0.9336, 0.626], ["O", 0.461, 0.6285, 0.46], ["O", 0.6027, 0.251, 0.4855], ["H", 0.565, 0.7311, 0.2363], ["H", 0.882, 0.3653, 0.2683], ["H", 0.7693, 0.1218, 0.2405], ["H", 0.6006, 0.3836, 0.2286], ["H", 0.0088, 0.9615, 0.9098], ["H", 0.8735, 0.6978, 0.8756], ["H", 0.8961, 0.3157, 0.9167], ["H", 0.3952, 0.0678, 0.8927]]}, "structure_after_r2scan": {"lattice_angstrom": [[11.0, 0.0, 0.0], [-5.5, 9.526, 0.0], [0.0, 0.0, 22.924]], "sites_fractional": [["Mo", 0.1522, 0.7062, 0.07], ["S", 0.82, 0.3749, 0.0005], ["S", 0.8183, 0.3742, 0.1353], ["Mo", 0.3193, 0.0387, 0.0696], ["S", 0.9871, 0.7088, 0.0014], ["S", 0.9854, 0.7068, 0.1388], ["Mo", 0.1539, 0.2056, 0.0701], ["S", 0.8189, 0.871, 0.0006], ["S", 0.8165, 0.8733, 0.1373], ["Mo", 0.3177, 0.5383, 0.0695], ["S", 0.9901, 0.2067, 0.0013], ["S", 0.9844, 0.2049, 0.1367], ["Mo", 0.4844, 0.8711, 0.0664], ["S", 0.1526, 0.5414, 0.0015], ["S", 0.1514, 0.5385, 0.138], ["Mo", 0.487, 0.3724, 0.0694], ["S", 0.1529, 0.0388, 0.0021], ["S", 0.1537, 0.0396, 0.1386], ["Mo", 0.6514, 0.7062, 0.0686], ["S", 0.3213, 0.3719, 0.0021], ["S", 0.3206, 0.373, 0.138], ["Mo", 0.8185, 0.0382, 0.0674], ["S", 0.4826, 0.702, 0.0], ["S", 0.4851, 0.7076, 0.1363], ["Mo", 0.6527, 0.2052, 0.0676], ["S", 0.3159, 0.8718, 0.0001], ["S", 0.3214, 0.8723, 0.137], ["Mo", 0.8198, 0.5416, 0.0687], ["S", 0.4847, 0.2052, 0.0003], ["S", 0.4872, 0.2046, 0.1366], ["Mo", 0.9852, 0.8736, 0.0703], ["S", 0.6525, 0.5397, 0.0005], ["S", 0.6531, 0.5409, 0.1371], ["Mo", 0.9864, 0.3735, 0.069], ["S", 0.6525, 0.0386, 0.9982], ["S", 0.6491, 0.0353, 0.1338], ["Hf", 0.2616, 0.0877, 0.4513], ["O", 0.3748, 0.641, 0.6651], ["N", 0.3502, 0.0429, 0.2733], ["O", 0.1303, 0.7674, 0.2879], ["Hf", 0.9532, 0.9485, 0.4289], ["Hf", 0.0658, 0.2167, 0.8667], ["Be", 0.7311, 0.5371, 0.5632], ["O", 0.9204, 0.8507, 0.601], ["O", 0.5985, 0.7086, 0.2718], ["O", 0.1089, 0.1562, 0.4248], ["O", 0.8918, 0.1832, 0.6705], ["O", 0.1262, 0.0163, 0.6975], ["O", 0.4478, 0.1396, 0.3898], ["N", 0.5035, 0.4939, 0.86], ["O", 0.583, 0.5722, 0.3614], ["Be", 0.2902, 0.879, 0.2884], ["Be", 0.5255, 0.7726, 0.6911], ["Hf", 0.489, 0.5505, 0.6269], ["O", 0.5588, 0.2119, 0.6863], ["O", 0.3221, 0.9887, 0.7428], ["O", 0.8838, 0.4947, 0.8362], ["O", 0.3054, 0.4266, 0.5905], ["N", 0.607, 0.3335, 0.2678], ["O", 0.3545, 0.9818, 0.4795], ["Hf", 0.9632, 0.6104, 0.7627], ["N", 0.6172, 0.8085, 0.7599], ["N", 0.7818, 0.6746, 0.8547], ["Be", 0.2411, 0.9777, 0.6891], ["Be", 0.5109, 0.1002, 0.4508], ["Be", 0.3487, 0.5832, 0.4135], ["O", 0.2561, 0.2668, 0.8387], ["Be", 0.669, 0.2218, 0.2648], ["Be", 0.4282, 0.2124, 0.2678], ["O", 0.8324, 0.2664, 0.4102], ["Hf", 0.5128, 0.1344, 0.7767], ["Hf", 0.719, 0.0655, 0.3875], ["O", 0.8029, 0.329, 0.6321], ["Be", 0.415, 0.8752, 0.4704], ["O", 0.6424, 0.144, 0.3258], ["N", 0.5183, 0.9127, 0.6763], ["Hf", 0.0189, 0.7207, 0.3712], ["N", 0.0022, 0.5846, 0.4322], ["O", 0.9116, 0.2709, 0.8849], ["N", 0.8168, 0.9563, 0.3619], ["N", 0.6301, 0.7938, 0.8833], ["Be", 0.7693, 0.4677, 0.3023], ["O", 0.532, 0.0619, 0.582], ["O", 0.357, 0.0447, 0.8541], ["O", 0.4695, 0.9153, 0.7999], ["Hf", 0.1827, 0.0517, 0.3053], ["N", 0.8519, 0.7413, 0.3943], ["O", 0.6651, 0.7678, 0.6566], ["O", 0.0568, 0.8211, 0.7984], ["N", 0.3325, 0.2609, 0.3073], ["N", 0.9713, 0.0085, 0.8841], ["Be", 0.212, 0.2756, 0.5633], ["Hf", 0.4743, 0.7427, 0.8264], ["O", 0.9575, 0.7406, 0.6987], ["O", 0.5206, 0.485, 0.7033], ["N", 0.6997, 0.522, 0.4925], ["Be", 0.9159, 0.7213, 0.6348], ["N", 0.5839, 0.0, 0.4505], ["Be", 0.7781, 0.3101, 0.3548], ["Hf", 0.8071, 0.4232, 0.4601], ["Be", 0.2308, 0.5477, 0.8554], ["O", 0.9816, 0.8933, 0.2687], ["Be", 0.7383, 0.826, 0.7167], ["O", 0.2012, 0.4478, 0.4231], ["O", 0.2681, 0.7042, 0.8637], ["O", 0.3066, 0.726, 0.4352], ["O", 0.9318, 0.4152, 0.5271], ["Be", 0.4588, 0.0518, 0.3354], ["O", 0.4944, 0.3061, 0.7824], ["O", 0.1822, 0.6956, 0.747], ["N", 0.1316, 0.9426, 0.3834], ["O", 0.4054, 0.3236, 0.4411], ["Hf", 0.1307, 0.0106, 0.5827], ["Hf", 0.0398, 0.1419, 0.7024], ["O", 0.859, 0.6341, 0.2902], ["O", 0.7487, 0.5004, 0.7468], ["N", 0.7623, 0.0542, 0.5679], ["O", 0.8887, 0.9211, 0.7424], ["O", 0.2691, 0.6244, 0.5474], ["Be", 0.4986, 0.624, 0.324], ["N", 0.8525, 0.5695, 0.6081], ["O", 0.7857, 0.8509, 0.4869], ["Be", 0.01, 0.8761, 0.7359], ["Hf", 0.6709, 0.1169, 0.6558], ["N", 0.0706, 0.4473, 0.6284], ["O", 0.3849, 0.6409, 0.3495], ["Be", 0.3396, 0.4048, 0.8797], ["N", 0.576, 0.4353, 0.5953], ["Hf", 0.6652, 0.6588, 0.4494], ["Hf", 0.3787, 0.4003, 0.771], ["O", 0.8762, 0.4054, 0.304], ["O", 0.2114, 0.4289, 0.8978], ["N", 0.9736, 0.4287, 0.7387], ["N", 0.3103, 0.5445, 0.7927], ["Hf", 0.4961, 0.3491, 0.3635], ["Hf", 0.4973, 0.3247, 0.5209], ["O", 0.5739, 0.6802, 0.5554], ["Be", 0.2193, 0.5071, 0.5952], ["Hf", 0.955, 0.2404, 0.5786], ["Hf", 0.6676, 0.4479, 0.8299], ["Hf", 0.3925, 0.8725, 0.6072], ["Be", 0.9252, 0.472, 0.5965], ["Be", 0.1468, 0.2993, 0.4496], ["Hf", 0.1322, 0.5383, 0.4789], ["O", 0.074, 0.9483, 0.4994], ["N", 0.29, 0.1835, 0.539], ["Be", 0.6268, 0.6436, 0.8832], ["Be", 0.9385, 0.3548, 0.6747], ["O", 0.7167, 0.4101, 0.3733], ["Hf", 0.8047, 0.8675, 0.8332], ["N", 0.6923, 0.122, 0.7513], ["O", 0.3977, 0.8866, 0.3346], ["Be", 0.6112, 0.011, 0.5294], ["O", 0.1061, 0.3113, 0.5142], ["Be", 0.588, 0.9479, 0.7493], ["Hf", 0.252, 0.8515, 0.8125], ["Hf", 0.7543, 0.8653, 0.5747], ["O", 0.7695, 0.2014, 0.2261], ["O", 0.6585, 0.2582, 0.8417], ["N", 0.0767, 0.1574, 0.6087], ["Hf", 0.6756, 0.4169, 0.667], ["Hf", 0.1901, 0.5271, 0.7183], ["Be", 0.3628, 0.7601, 0.3706], ["Be", 0.9958, 0.7552, 0.26], ["O", 0.9744, 0.189, 0.7904], ["Be", 0.4474, 0.6863, 0.5198], ["O", 0.2067, 0.3292, 0.7166], ["O", 0.4809, 0.8429, 0.5325], ["Hf", 0.7944, 0.7902, 0.3148], ["Hf", 0.8438, 0.2833, 0.8008], ["O", 0.2424, 0.9253, 0.6254], ["O", 0.467, 0.6247, 0.4592], ["O", 0.6064, 0.2453, 0.4862], ["H", 0.5676, 0.745, 0.2403], ["H", 0.8986, 0.3663, 0.2706], ["H", 0.7802, 0.1233, 0.2376], ["H", 0.6071, 0.3858, 0.2309], ["H", 0.0242, 0.963, 0.9015], ["H", 0.8743, 0.6917, 0.8719], ["H", 0.9073, 0.3368, 0.9114], ["H", 0.4055, 0.0723, 0.8909]]}, "definitions": "The barrier for holes is the channel's valence edge less the insulator's, and that for electrons is the insulator's conduction edge less the channel's. By our own rule, the glass's valence edge passes over one filled level for every 20 anions, which in oxides usually puts it 0.2 to 0.7 eV under the highest, and with nitrogen can put it further. Its conduction edge passes over up to as many empty levels that are spread over fewer than ten atoms.", "run_times": ["r²SCAN and HSE06 on the channel in our DFT code, 2 runs (3 to 12 atoms): 8 to 30 s each on 16 vCPUs (AMD EPYC, Intel Xeon).", "melt, quench and vibrations of the glass with PET-MAD, 6 runs (120 atoms): 2,384 to 2,789 s each on 4 vCPUs (AMD EPYC).", "r²SCAN relaxation of the glass in our DFT code, 6 runs (120 atoms): 161 to 2,088 s each on 16 vCPUs (AMD EPYC, Intel Xeon).", "levels of the glass in our DFT code, once with HSE06 and twice with dielectric-dependent PBE0, 6 runs (120 atoms): 482 to 999 s each on 16 vCPUs (AMD EPYC, Intel Xeon).", "melt and quench of the film with PET-MAD, 16 runs (145 atoms): 2,393 to 2,933 s each on 4 vCPUs (AMD EPYC).", "relaxation of the sheet on the film with PET-MAD and D3, 16 runs (181 atoms): 491 to 1,113 s each on 4 vCPUs (AMD EPYC).", "r²SCAN+rVV10 relaxation of the stack in our DFT code, 16 runs (181 atoms): 78 to 226 s each on 16 vCPUs (AMD EPYC, Intel Xeon)."]}